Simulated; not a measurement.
{"formula": "HfNbZn4", "space_group": "F-43m", "property": "magnetic ground state among collinear orders", "method": {"name": "r²SCAN", "program": "dft", "known_error": "On metals with no moment on V to Ni or in an f shell in our tests, it told rightly whether a magnet has a net moment or is an antiferromagnet in 4 of 7, gave moments to 7 of 18 that have no magnetic order, and made weak magnets' moments several times too large. Its competing phases and elements may have used any of our builds. Put on one zero, their energies agreed within 0.13 meV per atom in nine of ten, but about one magnetic run in fifty ended in another state."}, "notes": ["The moments are spins alone, and a site's is that within a sphere whose radius is about 0.4 of its atom's shortest bond.", "The values with spin–orbit coupling rest on a further run, with no atom moved and the spins started along c. All the others leave it out.", "r²SCAN can give a metal moments that are too large, or that the real one lacks, and can choose the wrong order."], "caution": "Some of these results are doubtful; see the notes after them.", "structure": {"cell": {"a": 7.184}, "sites": [["Hf", "4a", 0, 0, 0], ["Nb", "4c", 0.25, 0.25, 0.25], ["Zn", "16e", 0.6246, 0.6246, 0.6246]], "relaxed_in": "r²SCAN", "starting_structure": "a calculated one from the Alexandria database"}, "values": {"magnetic_order": "antiferromagnetic", "kind_of_order_is_decided_in_this_method": true, "net_moment_μB_per_formula_unit": 0.0, "site_moments_μB": {"Hf": [0.3, -0.3], "Nb": [0.88, -0.88]}, "with_spin_orbit": {"sizes_of_spin_moments_μB": {"Hf": 0.27, "Nb": 0.84}}, "without_it_on_the_same_k_points": {"sizes_of_spin_moments_μB": {"Hf": 0.27, "Nb": 0.85}}, "list_of_orders": [{"order": "the ground state's order (spins opposed in half of the Nb–Nb pairs at 5.08 Å and all at 7.19 Å)", "energy_meV_per_magnetic_atom": -33}, {"order": "spins opposed in 2/3 of the Nb–Nb pairs at 5.08 Å and 1/3 at 7.19 Å", "energy_meV_per_magnetic_atom": -0.2}, {"order": "parallel spins", "energy_meV_per_magnetic_atom": 0}, {"order": "spins opposed in 2/3 of the Nb–Nb pairs at 5.08 Å and none at 7.19 Å", "energy_meV_per_magnetic_atom": 21}]}, "ground_state": {"method": "r²SCAN", "program": "dft", "energy_above_hull_meV_per_atom": 13}, "notes_on_the_results": {"notes": ["By their coarse meshes of k-points, the list's energies can be several meV off.", "Spins are opposed in half of the Nb–Nb pairs at 5.08 Å and in all at 7.18 Å. The spins form alternating (111) layers, 4.1 Å apart.", "This is the lowest state found from five collinear starts. The list's distances and energies, per Nb, are from rougher runs with fewer k-points, on the structure relaxed from parallel spins. With the two compared states relaxed and with the full k-points, this state lies 35 meV per Nb below parallel spins. The list leaves out the state without moments, which lies at +59.", "In its magnetic order, a distortion strains the crystal by up to 0.9% and shifts atoms by up to 0.02 Å, which is averaged out in the structure that is given."]}}